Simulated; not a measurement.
{"formula": "LaPdGa3", "space_group": "I4mm", "property": "orbital make-up of the electronic states", "method": {"name": "r²SCAN, with Löwdin's projections of the states", "program": "our DFT code", "known_error": "In our tests on 61 crystals, our DFT code and VASP agreed within 0.05 eV on a centre and 1 point on a share nine times in ten, but another choice of orbitals often changes a share by 10 to 60% of itself, and typically moves a centre by 0.1 eV, or by 0.3 for an early metal's d and 0.7 for a metal's p."}, "notes": ["Our DFT code projects the states on free atoms' orbitals, made orthogonal by Löwdin's method, and our own script averages over energy, so counts and shares are approximate.", "A shell's centre is the mean energy of the middle 80% of its filled states, over all its element's atoms, and its marks are the means around their 10% and 90% points. Its count includes its share of the bonds, so a formally empty shell has one too.", "Energies are from the Fermi level, and states are counted down to −12 eV, or −17 for La 5d, Ga 4s and Ga 4p. A shell may have gaps between its marks, so its centre is a mean and needn't be a level. Weight in a distant band can pull a mark far out, and the centre too.", "Densities of states are of both spins, and are converged to about 5%, except beside narrow peaks and in dips. Those at the Fermi level are averaged over about 0.1 eV, so beside a steep edge they take in its tail.", "The rest of the states lies in shells that aren't named, such as most elements' outer s, or in no orbital, as between the atoms. Most metals' empty p shells aren't projected on, so their neighbours' counts and shares take in part of that weight.", "The d shell of La is wide enough to take in part of the neighbours' states, so its weight in the filled states and at the Fermi level can be too high.", "The f shell of La is empty in the free atom, so its count is mixed in from other states, and its weight in the filled states and at the Fermi level depends much on the projection."], "values": {"filled_shells": {"La 5d": {"electrons_per_atom": 2.1, "centre_eV": -2.28, "lower_mark_eV": -6.7, "upper_mark_eV": -0.3}, "La 4f": {"electrons_per_atom": 0.2, "centre_eV": -1.57, "lower_mark_eV": -4.8, "upper_mark_eV": -0.2}, "Pd 4d": {"electrons_per_atom": 9.2, "centre_eV": -3.49, "lower_mark_eV": -4.8, "upper_mark_eV": -2.1}, "Ga 4s": {"electrons_per_atom": 1.1, "centre_eV": -6.31, "lower_mark_eV": -9.2, "upper_mark_eV": -2.0}, "Ga 4p": {"electrons_per_atom": 2.0, "centre_eV": -2.92, "lower_mark_eV": -7.4, "upper_mark_eV": -0.5}}, "states_at_the_fermi_level_per_eV_per_atom": 0.41, "mean_states_per_eV_per_atom_in_ranges_from_the_fermi_level": {"−1.5 to 0 eV": 0.53, "−0.3 to 0 eV": 0.46, "0 to 0.3 eV": 0.4, "0 to 1.5 eV": 0.34}, "shares_at_the_fermi_level_percent": {"Ga 4p": 44, "La 5d": 33, "Pd 4d": 8, "Ga 4s": 6, "La 4f": 5, "the rest": 5}, "states_at_the_fermi_level_per_eV_per_atom_of_its_element": {"La 5d": 0.67, "La 4f": 0.094, "Pd 4d": 0.18, "Ga 4s": 0.038, "Ga 4p": 0.3}}, "structure": {"cell": {"a": 4.349, "c": 10.592}, "sites": [["La", "2a", 0, 0, 0], ["Pd", "2a", 0, 0, 0.36], ["Ga", "2a", 0, 0, 0.5945], ["Ga", "4b", 0, 0.5, 0.2425]], "relaxed_in": "r²SCAN", "starting_structure": "a calculated one from the Open Quantum Materials Database"}, "ground_state": {"method": "r²SCAN", "program": "our DFT code", "energy_above_hull_meV_per_atom": 19, "magnetic_order": "none"}, "notes_on_the_results": {"notes": ["Within 1.5 eV of the Fermi level the density of states, per eV and atom and averaged over about 0.1 eV, is highest (0.68) at −0.90 eV. Within 1.5 eV of the Fermi level it is lowest (0.26) at +0.60 eV.", "The remaining notes are on the crystal's structure and ground state.", "The crystal lies 19 meV per atom above another structure of this formula, one built by analogy in space group Cmcm."]}, "run_times": {"this_property": ["Our DFT code, r²SCAN single point with density of states (5 atoms, 9×9×9 k-mesh, 16×16×16 k-mesh for the density of states): 56 s on 4 vCPUs (AMD EPYC)."]}}